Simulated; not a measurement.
{"formula": "Co3Pt12Zn", "space_group": "P4/mmm", "property": "Bader charges", "method": {"name": "r²SCAN, with Bader's analysis of the density", "program": "our DFT code", "known_error": "In our tests on over 100 crystals, our DFT code's and VASP's mean charges of an element differed by 0.01 e in the median, and by about 0.3 e at most, in perchlorates, where our DFT code's match a calculation with all the electrons."}, "notes": ["A Bader charge is not an oxidation state: in a salt it's usually smaller, and in an alloy it also counts how the atoms share the space.", "Our own script averages the atoms' charges, and gives any maximum of the density on a bond between two like atoms of a non-metal or metalloid to those atoms.", "Electrons between the atoms, as in an electride, count as an atom's unless the density has a maximum there.", "The values leave out spin–orbit coupling.", "The remaining notes are on the crystal's structure and ground state.", "r²SCAN can give a metal moments that are too large, or that the real one lacks, and can choose the wrong order."], "caution": "The crystal's structure or ground state is in some doubt; see the notes after the results.", "structure": {"cell": {"a": 3.878, "c": 15.483}, "sites": [["Co", "1a", 0, 0, 0], ["Co", "2g", 0, 0, 0.25], ["Pt", "1c", 0.5, 0.5, 0], ["Pt", "1d", 0.5, 0.5, 0.5], ["Pt", "2h", 0.5, 0.5, 0.2491], ["Pt", "4i", 0, 0.5, 0.1245], ["Pt", "4i", 0, 0.5, 0.3733], ["Zn", "1b", 0, 0, 0.5]], "relaxed_in": "r²SCAN", "starting_structure": "a calculated one from the Alexandria database"}, "values": {"mean_charges_e": {"Co": 0.79, "Pt": -0.26, "Zn": 0.8}, "mean_basin_volumes_Å3": {"Co": 9.7, "Pt": 16.2, "Zn": 9.7}}, "ground_state": {"method": "r²SCAN", "program": "our DFT code", "energy_above_hull_meV_per_atom": 0, "magnetic_order": "ferromagnetic", "kind_of_order_is_decided_in_this_method": false}, "notes_on_the_results": {"notes": ["The remaining notes are on the crystal's structure and ground state.", "The magnetic order is undecided, since the lowest states are too close to rank with confidence."]}, "run_times": {"this_property": ["Our DFT code, r²SCAN single point with Bader charges (16 atoms, 1,152 k-points, spin-polarised): 3.0 min on 16 vCPUs (Intel Xeon)."]}}